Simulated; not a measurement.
{"series": "Sn through openings in monolayer InSe", "what_changes": "the opening", "about": "These values are gathered from the members' own records, and the series may have further members that aren't given here. A pair of members is compared in the methods that have both. The methods disagree on it if two put it in opposite orders, each by more than any stated margin, and it's otherwise too close to tell if one is within that margin. Signs are counted likewise. A percentage is null where the mean size is within the margin. Agreement between methods doesn't show that they're right.", "quantities": [{"quantity": "the barrier for one neutral atom to pass through, from where it lands on the upper face (0 where it falls into the opening; a low one can hide a deep trap, as it leaves out the energy to get away), in eV", "methods_and_checks": ["Plane-wave PAW DFT in our DFT code, on a neutral, free-standing sheet. r²SCAN+rVV10 (in TaS₂ and NbS₂, rev-vdW-DF2) relaxed the minima and paths, which the learned potential PET-MAD-S 1.6 proposed, and the other functionals are single points at its structures. The barriers are unchecked, as we found no measured one for a metal's passage through a known opening. Against related measurements, mostly on supported sheets or bulk crystals, r²SCAN+rVV10 missed two of our marks. Taking a top under the free atom's energy plus 0.3 eV as passable, it gave 4 of 5 reported outcomes (3 of them inferred with DFT's help), but not the only one that was blocked, Au at bilayer silica. For K on graphene it gave a binding 46% (0.46 eV) stronger, and a height just over 7% lower, than those on graphite, against marks of 25% and 7%. It met our marks on 6 bond lengths in graphene's holes (1.2% off on average; 4 are EXAFS fits of N-doped carbon powders) and on adatoms' sites and magnetism (5 of 6 right, but not Co's site). The search can miss a lower path or minimum. A second one, with other random starts and twice the effort, moved 5 of 58 random cases' barriers by over 0.1 eV: one down by 0.4 eV (53%), and four up by 8 to 14%. Another learned potential led DFT to a barrier over 0.1 eV lower in 2 of 27 (by 4 to 5%), and to such a deeper minimum in 1 of 28 (by 7% of its binding). Cells about twice as large moved 10 barriers by 0.05 eV on average (1.5% of their mean, but 45% of the smallest), and their binding energies by up to 7%, though the cases that depend most on the k-mesh weren't among them. In 4 cases VASP, on the same structures, differed by up to 0.02 eV in the barrier (at most 8%) and up to 0.13 eV in the binding energy (29% of that one)."], "members": [{"member": "no defect", "r²SCAN+rVV10": 1.51, "HSE06+rVV10": 1.41, "rev-vdW-DF2": 1.61, "RPBE": 1.8}, {"member": "one Se vacancy in the upper face", "note": "A trap lies on the path, out of which the atom has to climb about 2.6 eV in r²SCAN+rVV10, more than the barrier from above. In r²SCAN+rVV10 the cell's moment is 2 μB at the upper landing and 0 at the top, so the barrier assumes that the spin changes freely on the way.", "r²SCAN+rVV10": 2.38, "HSE06+rVV10": 2.25, "rev-vdW-DF2": 1.75, "RPBE": 1.97}], "agreement": {"margin": 0.1, "all methods": {"on_each_member's_sign": {"agree": 2, "disagree": 0}, "on_each_pair's_order": {"agree": 1, "disagree": 0}}, "HSE06+rVV10 against r²SCAN+rVV10": {"on_each_member's_sign": {"agree": 2, "disagree": 0}, "on_each_pair's_order": {"agree": 1, "disagree": 0}, "mean_difference": -0.115, "mean_absolute_difference_as_percent_of_the_mean_size": 5.9, "mean_absolute_difference_in_changes_between_members_as_percent_of_their_mean_size": 3.4}, "rev-vdW-DF2 against r²SCAN+rVV10": {"on_each_member's_sign": {"agree": 2, "disagree": 0}, "on_each_pair's_order": {"agree": 1, "disagree": 0}, "mean_difference": -0.265, "mean_absolute_difference_as_percent_of_the_mean_size": 18.8, "mean_absolute_difference_in_changes_between_members_as_percent_of_their_mean_size": 83.9}, "RPBE against r²SCAN+rVV10": {"on_each_member's_sign": {"agree": 2, "disagree": 0}, "on_each_pair's_order": {"agree": 1, "disagree": 0}, "mean_difference": -0.06, "mean_absolute_difference_as_percent_of_the_mean_size": 18.0, "mean_absolute_difference_in_changes_between_members_as_percent_of_their_mean_size": 80.5}}}, {"quantity": "the atom's binding energy in the deepest minimum that was found at the opening with the sheet's atoms in their places, from the free atom (positive where it binds), in eV", "methods_and_checks": ["Plane-wave PAW DFT in our DFT code, on a neutral, free-standing sheet. r²SCAN+rVV10 (in TaS₂ and NbS₂, rev-vdW-DF2) relaxed the minima and paths, which the learned potential PET-MAD-S 1.6 proposed, and the other functionals are single points at its structures. The barriers are unchecked, as we found no measured one for a metal's passage through a known opening. Against related measurements, mostly on supported sheets or bulk crystals, r²SCAN+rVV10 missed two of our marks. Taking a top under the free atom's energy plus 0.3 eV as passable, it gave 4 of 5 reported outcomes (3 of them inferred with DFT's help), but not the only one that was blocked, Au at bilayer silica. For K on graphene it gave a binding 46% (0.46 eV) stronger, and a height just over 7% lower, than those on graphite, against marks of 25% and 7%. It met our marks on 6 bond lengths in graphene's holes (1.2% off on average; 4 are EXAFS fits of N-doped carbon powders) and on adatoms' sites and magnetism (5 of 6 right, but not Co's site). The search can miss a lower path or minimum. A second one, with other random starts and twice the effort, moved 5 of 58 random cases' barriers by over 0.1 eV: one down by 0.4 eV (53%), and four up by 8 to 14%. Another learned potential led DFT to a barrier over 0.1 eV lower in 2 of 27 (by 4 to 5%), and to such a deeper minimum in 1 of 28 (by 7% of its binding). Cells about twice as large moved 10 barriers by 0.05 eV on average (1.5% of their mean, but 45% of the smallest), and their binding energies by up to 7%, though the cases that depend most on the k-mesh weren't among them. In 4 cases VASP, on the same structures, differed by up to 0.02 eV in the barrier (at most 8%) and up to 0.13 eV in the binding energy (29% of that one)."], "members": [{"member": "no defect", "r²SCAN+rVV10": 1.23, "HSE06+rVV10": 1.31, "rev-vdW-DF2": 1.51, "RPBE": 0.92}, {"member": "one Se vacancy in the upper face", "r²SCAN+rVV10": 3.02, "HSE06+rVV10": 3.3, "rev-vdW-DF2": 2.6, "RPBE": 1.71}], "agreement": {"margin": 0.1, "all methods": {"on_each_member's_sign": {"agree": 2, "disagree": 0}, "on_each_pair's_order": {"agree": 1, "disagree": 0}}, "HSE06+rVV10 against r²SCAN+rVV10": {"on_each_member's_sign": {"agree": 2, "disagree": 0}, "on_each_pair's_order": {"agree": 1, "disagree": 0}, "mean_difference": 0.18, "mean_absolute_difference_as_percent_of_the_mean_size": 8.5, "mean_absolute_difference_in_changes_between_members_as_percent_of_their_mean_size": 11.2}, "rev-vdW-DF2 against r²SCAN+rVV10": {"on_each_member's_sign": {"agree": 2, "disagree": 0}, "on_each_pair's_order": {"agree": 1, "disagree": 0}, "mean_difference": -0.07, "mean_absolute_difference_as_percent_of_the_mean_size": 16.5, "mean_absolute_difference_in_changes_between_members_as_percent_of_their_mean_size": 39.1}, "RPBE against r²SCAN+rVV10": {"on_each_member's_sign": {"agree": 2, "disagree": 0}, "on_each_pair's_order": {"agree": 1, "disagree": 0}, "mean_difference": -0.81, "mean_absolute_difference_as_percent_of_the_mean_size": 38.1, "mean_absolute_difference_in_changes_between_members_as_percent_of_their_mean_size": 55.9}}}]}